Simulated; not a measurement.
{"formula": "LiCd2IO6", "space_group": "R-3", "property": "electric field gradients and quadrupole couplings", "method": {"name": "r²SCAN", "program": "dft", "known_error": "In our tests on 74 crystals, 83 quadrupole couplings of various elements lay typically 10% from the measured ones, and within 25% four times in five, though small ones can be far off."}, "notes": ["The gradients are for atoms at rest. Vzz is the tensor's principal value of largest size. A coupling is the size of eQVzz/h, for the isotope's tabulated quadrupole moment Q (Stone, IAEA, INDC(NDS)-0833, 2021).", "Spin–orbit coupling is left out, which can move the gradients at and beside I. In our tests it moved some heavy elements' by next to nothing, and Bi's in Bi₂Se₃ by over half.", "The remaining notes are on the crystal's structure and ground state.", "The gap of an oxide of Zn, Cd, In or tetravalent Sn in r²SCAN is often half the real one."], "structure": {"cell": {"a": 5.468, "c": 13.473}, "sites": [["Li", "3a", 0, 0, 0], ["Cd", "6c", 0, 0, 0.2585], ["I", "3b", 0, 0, 0.5], ["O", "18f", 0.0304, 0.4159, 0.2478]], "relaxed_in": "r²SCAN", "starting_structure": "a calculated one from the Alexandria database"}, "values": {"sites": {"Li": {"Vzz_1e21_V_per_m2": -0.006, "asymmetry": 0.0, "isotope": "7Li", "quadrupole_coupling_size_MHz": 0.0061, "highest_NQR_line_MHz": 0.0031}, "Cd": {"Vzz_1e21_V_per_m2": 14.2, "asymmetry": 0.0}, "I": {"Vzz_1e21_V_per_m2": -0.109, "asymmetry": 0.0, "Vzz_axis": "along c", "isotope": "127I", "quadrupole_coupling_size_MHz": 1.82, "highest_NQR_line_MHz": 0.546}, "O": {"Vzz_1e21_V_per_m2": 13.2, "asymmetry": 0.25, "isotope": "17O", "quadrupole_coupling_size_MHz": 8.18, "highest_NQR_line_MHz": 2.42}}}, "ground_state": {"method": "r²SCAN", "program": "dft", "energy_above_hull_meV_per_atom": 0, "magnetic_order": "none"}, "notes_on_the_results": {"notes": ["By Löwdin's projections, I's p orbital along the axis of Vzz holds 0.84 electrons, and the two across it 0.84 each on average. These counts move charge from anions to cations, so they compare only between sites with like neighbours, and to about 0.03 electron. In our tests an imbalance of under 0.2 electron followed the gradient poorly."]}, "run_times": {"this_property": ["r²SCAN single point with electric field gradients (10 atoms, 7×7×7 k-mesh): 16 s on 4 vCPUs (Intel Xeon).", "r²SCAN single point (10 atoms, 7×7×7 k-mesh): 16 s on 4 vCPUs (Intel Xeon).", "Together these used 2.1 vCPU-minutes."]}}